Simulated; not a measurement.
{"formula": "BaAg2In5", "space_group": "Immm", "property": "optical response and colour of a metal", "method": {"name": "r²SCAN", "program": "dft", "known_error": "In our tests on 21 metals, its reflectance near 633 nm missed the measured one by 4 percentage points in the median, but by 19 to 28 in copper, TiN and AuAl₂, and in an earlier test by 38 in VN."}, "notes": ["The spectrum is that of independent particles, without local fields or spin–orbit coupling. The free electrons' damping isn't calculated, but taken as 0.1 eV. The transitions between bands are smeared by 0.1 eV, and their lifetimes, which would smooth peaks and dips, are left out.", "A reflectance is a flat surface's at normal incidence, and the colour is that of its mirror reflection in daylight. They and ε are means over polarisations. The film is free-standing and has that mean ε, and the sunlight is AM1.5G. The sphere is far smaller than the wavelength, and a value for a range is a mean over photon energy.", "r²SCAN puts the filled d bands of Ag too high, so any transitions from them begin too low, in a true metal by some tenths of an eV.", "The lowest plasmon is taken as the first energy at which ε₁ rises through zero with an ε₂ under 2, or under 5 if that zero is sharp. The strongest peak of energy loss can lie far higher. Over 8 eV ε₁ often grazes zero, so the plasmon can be many eV wide, and another zero could have counted. Its energy hasn't been tested against measurement."], "structure": {"cell": {"a": 4.572, "b": 8.117, "c": 11.194}, "sites": [["Ba", "2a", 0, 0, 0], ["Ag", "4j", 0.5, 0, 0.251], ["In", "2d", 0.5, 0, 0.5], ["In", "8l", 0, 0.1902, 0.3541]], "relaxed_in": "r²SCAN", "starting_structure": "a calculated one from the Alexandria database"}, "values": {"unscreened_plasma_energy_of_free_electrons_eV": 4.82, "least_unscreened_plasma_energy_over_polarisations_eV": 4.25, "polarisation_of_plasmon_and_onset": "along a", "lowest_plasmon_eV": 10.46, "interband_onset_eV": null, "reflectance_percent": {"450 nm": 67, "550 nm": 71, "633 nm": 73, "650 nm": 73}, "permittivity_at_633_nm": {"ε1": -18, "ε2": 24}, "interband_ε2": {"0.5 eV": 52, "0.75 eV": 52, "1 eV": 59, "1.25 eV": 48, "1.5 eV": 42, "2 eV": 22, "3 eV": 11, "5 eV": 2.8}, "plasmonic_quality_−ε1/ε2_at_633_nm": 0.77, "colour_CIELAB": {"L*": 88, "a*": 0, "b*": 4, "C*": 4}, "sunlight_absorbed_by_an_opaque_piece_percent": 29, "daylight_through_a_10_nm_film_percent": 20, "width_of_hyperbolic_range_eV": 0.0, "absorption_of_a_small_sphere_in_water_um2_per_um3": {"400 to 700 nm": 14, "700 to 1350 nm": 2.9}, "mean_interband_ε2_from_800_to_2500_nm": 52}, "ground_state": {"method": "r²SCAN", "program": "dft", "energy_above_hull_meV_per_atom": 30, "magnetic_order": "none"}, "notes_on_the_results": {"notes": ["The free electrons' plasma energy is 4.82 eV (5.4 along a, 4.2 along b and 4.7 along c). The plasmon is given for light polarised along a, where the crystal conducts best. That polarisation's ε₁ first rises through zero at 0.87 eV, but with an ε₂ of 56 that is too damped to count as a plasmon. The lowest zero that is sharp, or has little loss, is the plasmon at 10.46 eV.", "Up to 8 eV, the mean ε₂ of the transitions between bands has a local peak of 59 at 1.0 eV. For light polarised along a, the ε₂ of the transitions between bands is already over 1 at 0.3 eV, the lowest energy that is looked at, so no onset is given. A clear window, in which it stays under 1 just above the plasmon, is looked for only where the plasmon lies under 5 eV.", "At 633 nm, depending on the polarisation, it reflects 76% along a, 67% along b and 77% along c, a contrast of 10 points.", "The absorption of a small sphere of it in water has no strong, clear peak between 0.5 and 5 eV, but rises to 160 μm² per μm³ by 5 eV. The sphere's plasmon needs ε₁ near −3.5 and a small ε₂.", "From 0.72 eV to 1.50 eV, ε₁ is negative for one polarisation and positive for another. But to count as hyperbolic it has to be larger in size than ε₂ in both, and no such range is 0.05 eV wide. Within that stretch it comes nearest at 1.02 eV, where ε is −6.3 + 62i along a, 9.8 + 48i along b and −15 + 73i along c."]}, "run_times": {"this_property": ["r²SCAN single point with independent-particle optics (8 atoms, 288 k-points, 63 empty bands, k·p interpolation between the k-points): 49 min on 4 vCPUs (AMD EPYC)."]}}